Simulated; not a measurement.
{"formula": "TlBaSrYCu2O7", "space_group": "Pm", "property": "relaxed structure and formation energy", "method": {"name": "r²SCAN", "program": "dft", "known_error": "On oxides and halides in our tests, it missed measured formation enthalpies by 0.07 eV per atom and volumes by 1% on average. Its competing phases and elements may have used any of our builds. Put on one zero, their energies agreed within 0.13 meV per atom in nine of ten, but about one magnetic run in fifty ended in another state."}, "notes": ["A learned potential took the relaxation's first steps, and DFT finished it. No distortion of lower symmetry was looked for, except any that an order of spins or orbitals brings, so the crystal may be unstable against one.", "The values with spin–orbit coupling rest on a further run, with no atom moved and the spins started along c. All the others leave it out.", "The hull is built from a list of measured and predicted phases of these elements, in the same method. Most of those were relaxed by a learned potential and then loosely by DFT, which in a few left the potential's cell as it was.", "In our tests the cohesive energies of 22 transition metals missed by 0.4 eV per atom on average, and a compound carries its elements' errors in proportion.", "Without spin–orbit coupling, which lowers free atoms of Tl, Pb, Bi and Po, the cohesive energy is too high.", "A label such as Cu1 counts that element's sites, in the structure's order.", "Our list of phases has no other structure of this formula, so none was compared.", "The relaxed crystal is itself among the listed phases, one from the Materials Project.", "r²SCAN binds monovalent Cu in oxides too weakly against divalent Cu and the metal, by about 0.1 eV for each Cu atom in our test against measurement. So it makes Cu₂O unstable against CuO and Cu, though the real one is stable.", "Its gap is called direct or indirect in the zone of the magnetic cell, which is twice as large as the crystal's primitive cell and folds its bands.", "r²SCAN can choose the wrong magnetic order, or give one to a crystal that really has none."], "caution": "Some of these results are doubtful; see the notes after them.", "structure": {"cell": {"a": 3.837, "b": 3.82, "c": 12.285, "beta": 90.15}, "sites": [["Tl", "1a", 0, 0, 0], ["Ba", "1b", 0.4436, 0.5, 0.7865], ["Sr", "1b", 0.4424, 0.5, 0.2033], ["Y", "1b", 0.4417, 0.5, 0.4868], ["Cu", "1a", 0.9405, 0, 0.3536], ["Cu", "1a", 0.9426, 0, 0.6164], ["O", "1a", 0.4404, 0, 0.3689], ["O", "1a", 0.4425, 0, 0.6034], ["O", "1a", 0.9196, 0, 0.1692], ["O", "1a", 0.9328, 0, 0.8298], ["O", "1b", 0.3573, 0.5, 0.0036], ["O", "1b", 0.9415, 0.5, 0.3696], ["O", "1b", 0.9432, 0.5, 0.6032]], "relaxed_in": "r²SCAN", "before_relaxation": {"source": "a calculated one from the Materials Project", "space_group": "Pm", "cell": {"a": 3.87, "b": 3.851, "c": 12.495, "beta": 90.16}, "sites": [["Tl", "1a", 0, 0, 0], ["Ba", "1b", 0.4327, 0.5, 0.7864], ["Sr", "1b", 0.4334, 0.5, 0.2024], ["Y", "1b", 0.4194, 0.5, 0.4878], ["Cu", "1a", 0.9211, 0, 0.3514], ["Cu", "1a", 0.9218, 0, 0.6181], ["O", "1a", 0.421, 0, 0.371], ["O", "1a", 0.4216, 0, 0.603], ["O", "1a", 0.9165, 0, 0.1698], ["O", "1a", 0.9243, 0, 0.83], ["O", "1b", 0.3552, 0.5, 0.0035], ["O", "1b", 0.9195, 0.5, 0.372], ["O", "1b", 0.9216, 0.5, 0.6024]]}}, "values": {"formation_energy_eV_per_atom": -2.091, "energy_above_hull_meV_per_atom": 0, "cohesive_energy_eV_per_atom": 4.99, "band_gap_eV": 0.32, "gap_is_direct": false, "least_direct_gap_eV": 0.9, "density_g_per_cm3": 6.98, "volume_Å3_per_atom": 13.85, "magnetic_order": "antiferromagnetic", "kind_of_order_is_decided_in_this_method": true, "net_moment_μB_per_formula_unit": 0.0, "formation_energy_with_spin_orbit_eV_per_atom": -2.086, "band_gap_with_spin_orbit_eV": 0.3, "dimensions_of_bonding": 3, "is_polar": true, "nearest_neighbours_Å": {"Cu–O": 1.92, "Tl–O": 2.1, "Y–O": 2.39, "Sr–O": 2.47, "Ba–O": 2.69}, "neighbours": {"Tl": "4 O (1 at 2.10, 1 at 2.11 and 2 at 2.35 Å) [TlO₄, with angles of 94, 95, 109 and 165°]", "Ba": "9 O at 2.69 to 2.96 Å", "Sr": "9 O at 2.47 to 2.81 Å", "Y": "8 O (4 at 2.39 and 4 at 2.40 Å) [YO₈ cube]", "Cu1": "5 O (2 at 1.92, 2 at 1.93 and 1 at 2.27 Å) [CuO₅ square pyramid]", "Cu2": "5 O (2 at 1.92, 2 at 1.93 and 1 at 2.62 Å) [CuO₄ square]", "O1 and O6": "2 Cu at 1.92 to 1.93 Å (168 to 169° apart), 2 Y at 2.40 Å and 2 Sr at 2.79 to 2.81 Å", "O2 and O7": "2 Cu at 1.92 to 1.93 Å (170 to 171° apart), 2 Y at 2.39 Å and 2 Ba at 2.95 to 2.96 Å", "O3": "1 Tl at 2.10 Å, 1 Cu at 2.27 Å (Tl–O–Cu 170°) and 4 Sr (2 at 2.68 and 2 at 2.80 Å)", "O4": "1 Tl at 2.11 Å, 1 Cu at 2.62 Å and 4 Ba (2 at 2.73 and 2 at 2.79 Å)", "O5": "2 Tl at 2.35 Å, 1 Sr at 2.47 Å and 1 Ba at 2.69 Å"}, "shortest_distances_of_other_pairs_Å": {"Y–Cu": 3.14, "Cu–Cu": 3.23, "Sr–Cu": 3.27, "Ba–Cu": 3.42, "Sr–Y": 3.48, "Tl–Sr": 3.57, "Tl–Ba": 3.67, "Ba–Y": 3.68, "Tl–Tl": 3.82, "Ba–Ba": 3.82, "Sr–Sr": 3.82, "Y–Y": 3.82}, "lowest_mixture_of_other_formulas": [{"formula": "TlBa2YCu2O7", "space_group": "P4/mmm", "share_of_atoms": 0.5, "formation_energy_eV_per_atom": -2.065, "structure_is_from": "the Materials Project"}, {"formula": "TlSr2YCu2O7", "space_group": "Pmm2", "share_of_atoms": 0.5, "formation_energy_eV_per_atom": -2.107, "structure_is_from": "the Materials Project"}], "energy_above_that_mixture_meV_per_atom": -5}, "notes_on_the_results": {"notes": ["Through its 4 O, Tl shares edges with 2 Ba and 2 Sr, and corners with 2 Tl (Tl–O–Tl 109°), 2 Ba, 2 Sr and 2 Cu. Through its 9 O, Ba shares faces with 4 Ba, 1 Y and 4 Cu, edges with 2 Tl, and corners with 2 Tl, 4 Ba, 1 Sr and 4 Y. Through its 9 O, Sr shares faces with 4 Sr, 1 Y and 4 Cu, edges with 2 Tl, and corners with 2 Tl, 1 Ba, 4 Sr and 4 Y. Through its 8 O, Y shares faces with 1 Ba and 1 Sr, edges with 4 Y and 8 Cu, and corners with 4 Ba and 4 Sr. Through its 5 O, Cu1 shares faces with 4 Sr, edges with 4 Y, and corners with 1 Tl and 4 Cu (Cu–O–Cu 168 to 169°). Through its 5 O, Cu2 shares faces with 4 Ba, edges with 4 Y, and corners with 1 Tl and 4 Cu (Cu–O–Cu 170 to 171°).", "The formation energy is relative to hcp Tl, bcc Ba, fcc Sr (ferromagnetic in r²SCAN, unlike the real metal; the moments lower that metal by about 8 meV per Sr atom), hcp Y (ferromagnetic in r²SCAN, unlike the real metal; the moments lower that metal by about 40 meV per Y atom), fcc Cu and O₂ molecules.", "Without a U, the gap in r²SCAN of a compound with moments on an open d shell can be several times too narrow."]}, "run_times": {"relaxation_and_ground_state": ["The learned potential PET-MAD, first guess at the structure, which DFT may not use (13 atoms): 11 s on 4 vCPUs (AMD EPYC).", "r²SCAN single point, 10 runs (13 atoms): from 19 s (112 k-points, light settings) to 66 s (112 k-points, spin-polarised, light settings) on 4 vCPUs (Intel Xeon), summing to 7.3 min.", "r²SCAN single point, 20 runs (spin-polarised): from 21 s to 2.0 min (both of those: 26 atoms, 56 k-points, light settings) on 16 vCPUs, summing to 14 min.", "r²SCAN relaxation, 4 runs (spin-polarised): from 42 s (13 atoms, 196 k-points, 5 steps) to 59 s (26 atoms, 64 k-points, 5 steps) on 16 vCPUs (Intel Xeon), summing to 3.2 min.", "r²SCAN single point with band energies, 3 runs (26 atoms, spin-polarised): from 16 s (32 k-points, bands at 10 k-points) to 87 s (100 k-points, bands at 38 k-points) on 16 vCPUs, summing to 2.9 min.", "r²SCAN+SOC single point with band energies (26 atoms, 32 k-points, bands at 10 k-points): 1.7 min on 16 vCPUs (Intel Xeon).", "Together these used 6.4 vCPU-hours."]}}